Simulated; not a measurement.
{"formula": "Cs2Rb2OI2", "space_group": "I4/mmm", "property": "relaxed structure and formation energy", "method": {"name": "r²SCAN+rVV10", "program": "dft"}, "notes": ["A learned potential took the relaxation's first steps, and DFT finished it. No distortion of lower symmetry was looked for, except any that an order of spins or orbitals brings, so the crystal may be unstable against one.", "The values with spin–orbit coupling rest on a further run, with no atom moved. All the others leave it out.", "The hull is built from a list of measured and predicted phases of these elements, in the same method. Most of those were relaxed by a learned potential and then loosely by DFT, which in a few left the potential's cell as it was.", "The formation energy is relative to bcc Cs, bcc Rb, O₂ molecules and solid I₂.", "Our list of phases has no other structure of this formula, so none was compared.", "The gap in r²SCAN+rVV10 is typically 20 to 30% too narrow, by our tests."], "values": {"formation_energy_eV_per_atom": -1.543, "energy_above_hull_meV_per_atom": 0, "cohesive_energy_eV_per_atom": 2.82, "band_gap_eV": 1.55, "gap_is_direct": true, "least_direct_gap_eV": 1.55, "density_g_per_cm3": 4.01, "volume_Å3_per_atom": 41.75, "magnetic_order": "none", "formation_energy_with_spin_orbit_eV_per_atom": -1.536, "band_gap_with_spin_orbit_eV": 1.55, "least_direct_gap_with_spin_orbit_eV": 1.55, "dimensions_of_bonding": 3, "is_polar": false, "nearest_neighbours_Å": {"Cs–O": 2.76, "Rb–O": 2.8, "Rb–I": 3.78}, "neighbours": {"Cs": "1 O at 2.76 Å, 4 Rb at 3.93 Å and 5 I (4 at 3.97 and 1 at 4.00 Å) [CsOI₅ octahedron, angles 87 to 93°]", "Rb": "2 O at 2.80 Å (180° apart) and 4 I at 3.78 Å [RbO₂I₄ octahedron, angles 84 to 96°]", "O": "2 Cs at 2.76 Å and 4 Rb at 2.80 Å", "I": "4 Rb at 3.78 Å and 5 Cs (4 at 3.97 and 1 at 4.00 Å)"}, "shortest_distances_of_other_pairs_Å": {"Rb–Rb": 3.96}, "lowest_mixture_of_other_formulas": [{"formula": "Rb4OI2", "space_group": "I4/mmm", "share_of_atoms": 0.5, "formation_energy_eV_per_atom": -1.497, "structure_is_from": "the Materials Project"}, {"formula": "Cs3OI", "space_group": "P6_3/mmc", "share_of_atoms": 0.357, "formation_energy_eV_per_atom": -1.504, "structure_is_from": "the Materials Project"}, {"formula": "CsI", "space_group": "Pm-3m", "share_of_atoms": 0.143, "formation_energy_eV_per_atom": -1.802, "structure_is_from": "the Materials Project"}], "energy_above_that_mixture_meV_per_atom": 0}, "structure": {"cell": {"a": 5.605, "c": 18.607}, "sites": [["Cs", "4e", 0, 0, 0.1482], ["Rb", "4c", 0, 0.5, 0], ["O", "2a", 0, 0, 0], ["I", "4e", 0, 0, 0.3633]], "relaxed_in": "r²SCAN+rVV10", "before_relaxation": {"source": "a calculated one from the Open Quantum Materials Database", "space_group": "I4/mmm", "cell": {"a": 5.686, "c": 19.008}, "sites": [["Cs", "4e", 0, 0, 0.1489], ["Rb", "4c", 0, 0.5, 0], ["O", "2a", 0, 0, 0], ["I", "4e", 0, 0, 0.3617]]}}, "notes_on_the_results": {"notes": ["The relaxed crystal is itself among the listed phases, one from OQMD.", "No moments survive from a start with parallel spins.", "The band gap is direct, at Γ."], "on_the_method": {"known_error": "On compounds with a large volume per atom in our tests, it missed measured formation enthalpies by 0.06 eV per atom and volumes by 1.7% on average. Its competing phases and elements may have used any of our builds. Put on one zero, their energies agreed within 0.13 meV per atom in nine of ten, but about one magnetic run in fifty ended in another state."}}, "run_times": {"relaxation_and_ground_state": ["The learned potential PET-MAD, first guess at the structure, which DFT may not use (7 atoms): 11 s on 4 vCPUs (AMD EPYC).", "r²SCAN+rVV10 single point, 2 runs (7 atoms, 32 k-points): 12 s (spin-polarised) and 13 s on 4 vCPUs (Intel Xeon).", "r²SCAN+rVV10 relaxation (7 atoms, 32 k-points, 6 steps): 18 s on 4 vCPUs (Intel Xeon).", "r²SCAN+rVV10 relaxation (7 atoms, 147 k-points, 2 steps): 6 s on 16 vCPUs (Intel Xeon).", "r²SCAN+rVV10 single point with band energies, 2 runs (7 atoms, 32 k-points): 10 s (bands at 4 k-points) and 22 s (bands at 49 k-points) on 4 vCPUs (Intel Xeon).", "r²SCAN+rVV10+SOC single point with band energies (7 atoms, 32 k-points, bands at 8 k-points): 6 s on 16 vCPUs (Intel Xeon).", "Together these used 8.9 vCPU-minutes."]}}